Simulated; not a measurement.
{"formula": "Ce3TaO6Br3", "space_group": "P6_3/m", "property": "electric field gradients and quadrupole couplings", "method": {"name": "r²SCAN+U (U = 1 eV on Ce)", "program": "dft", "known_error": "In our tests on 74 crystals, none a known magnet or with a U, 83 quadrupole couplings lay typically 10% from the measured ones, but small ones can be far off, and in four salts with nearly degenerate d orbitals Fe's Mössbauer splittings were mostly 1.6 to 3 times too large."}, "notes": ["The gradients are for atoms at rest. Vzz is the tensor's principal value of largest size. A coupling is the size of eQVzz/h, for the isotope's tabulated quadrupole moment Q (Stone, IAEA, INDC(NDS)-0833, 2021).", "Spin–orbit coupling is left out, which can move the gradients at and beside Ce and Ta. In our tests it moved some heavy elements' by next to nothing, and Bi's in Bi₂Se₃ by over half.", "The gradients are those of the magnetic state, whose order, uneven filling of the orbitals or slight distortion can give a site a gradient or an asymmetry that the structure's symmetry forbids. Where it makes a site's atoms differ, the largest is given. An NQR line leaves out the hyperfine field of that order, which would split it.", "The remaining notes are on the crystal's structure and ground state.", "r²SCAN+U can choose the wrong magnetic order, or give one to a crystal that really has none."], "caution": "Some of these results are doubtful; see the notes after them.", "values": {"sites": {"Ce": {"Vzz_1e21_V_per_m2": null}, "Ta": {"Vzz_1e21_V_per_m2": -44.6, "asymmetry": 0.0, "isotope": "181Ta", "quadrupole_coupling_size_MHz": 3422, "highest_NQR_line_MHz": 733}, "O": {"Vzz_1e21_V_per_m2": -1.31, "asymmetry": 0.72, "isotope": "17O", "quadrupole_coupling_size_MHz": 0.812, "highest_NQR_line_MHz": 0.225}, "Br": {"Vzz_1e21_V_per_m2": -7.23, "asymmetry": 0.6, "Vzz_axis": "at right angles to c", "isotope": "79Br", "quadrupole_coupling_size_MHz": 54.0, "highest_NQR_line_MHz": 28.6}}}, "structure": {"cell": {"a": 9.55, "c": 5.521}, "sites": [["Ce", "6h", 0.4198, 0.0831, 0.25], ["Ta", "2c", "1/3", "2/3", 0.25], ["O", "12i", 0.1571, 0.5297, 0.018], ["Br", "6h", 0.0485, 0.8039, 0.25]], "relaxed_in": "r²SCAN+U (U = 1 eV on Ce)", "starting_structure": "a guess, made by putting other elements into another crystal's structure, and relaxing or resizing it with learned potentials"}, "ground_state": {"method": "r²SCAN+U", "program": "dft", "energy_above_hull_meV_per_atom": 0, "magnetic_order": "ferromagnetic", "kind_of_order_is_decided_in_this_method": false}, "notes_on_the_results": {"notes": ["In 10²¹ V/m², Vzz comes out as +3.82 (asymmetry 0.78) at Ce. That isn't given as a value, since the f shell may be partly filled, and this calculation can't be relied on for which of its orbitals are filled.", "By Löwdin's projections, Br's p orbital along the axis of Vzz holds 1.84 electrons, and the two across it 1.76 each on average. These counts move charge from anions to cations, so they compare only between sites with like neighbours, and to about 0.03 electron. In our tests an imbalance of under 0.2 electron followed the gradient poorly.", "At Ta and O, a coarser mesh of k-points may change the gradient by up to a quarter, or by 0.04 × 10²¹ V/m² where it is small.", "The remaining notes are on the crystal's structure and ground state.", "The magnetic order is undecided, since the lowest states are too close to rank with confidence.", "The electrons with a U may settle in several states, and this is the lowest that a search found in this cell.", "The ground state's Fermi level lies less than 0.1 eV below a gap of about 1.3 eV, with 2 holes between them for every 26 atoms.", "The crystal comes out as a metal with its U, which suits insulators: a U favours moments, and an order of charges or orbitals that would open a gap can be missed."]}, "run_times": {"this_property": ["r²SCAN+U single point with electric field gradients, 2 runs (26 atoms, spin-polarised): 2.0 min (200 k-points) and 5.5 min (360 k-points) on 16 vCPUs (Intel Xeon).", "r²SCAN+U single point (26 atoms, 270 k-points, spin-polarised): 2.7 min on 16 vCPUs (Intel Xeon).", "Together these used 2.7 vCPU-hours."]}}